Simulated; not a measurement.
{"material": "amorphous Si₀.₇Hf₀.₃O₂ on GaN", "family": "amorphous insulators on GaN and silicon carbide", "design": {"channel": "GaN", "host": "Si", "guest": "Hf", "share": 0.3, "nitrogen": 0}, "what": "one periodic stack of amorphous Si₀.₇Hf₀.₃O₂ and GaN(0001), with two interfaces", "formula": "Ga120Hf12H18N120O89Si28", "method": "Quenched from the melt with the learned potential PET-MAD, and partly relaxed in r²SCAN with the channel's inner planes held. The barriers use this stack's line-up, HSE06 edges for the channel, and dielectric-dependent PBE0 edges for the vibrating glass. The channel is two mirrored halves, whose backs are capped with hydrogen and face each other across a gap.", "check_against_measurements": {"summary": "Barriers for holes were compared with 18 photoemission values from three groups, mostly of simple oxides on GaN. A change of insulator within one group's values was 0.63 eV off, against 1.03 eV for predicting no change, but among the metal oxides alone it was hardly better than predicting no change. Barriers for electrons failed the same check (1.6 eV off, no better than no change), and oxynitrides, the interface's own dipole and the other properties are unchecked.", "properties": {"barrier for holes": {"bar": "missed, with an error in a change of 0.63 eV, where 0.5 was allowed and predicting no change gives 1.03", "least_change_taken_as_resolved": "0.65 eV"}}, "failed": {"barrier for electrons": "an error in a change of 1.63 eV, against a bar of 0.50 and 1.60 for predicting no change"}}, "caveats": ["The hybrid's gaps of these glasses can miss those of real films by about 2 eV either way. Silica's is 9.9 eV against a measured 8.9 (Afanas'ev and Stesmans, 2000), and MgO's barriers on GaN are 2.3 eV for holes and 0.1 for electrons, against a measured 1.2 and 2.8 (Supardan and colleagues, 2019)."], "caution": "Some of these results are doubtful; see the notes after them.", "against_photoemission": "This very pair wasn't compared. In the check's SiO₂ on GaN, the barrier for holes is within 0.1 eV of the median of 2 series of measurements (whose values span 1.2 eV). This design may miss by another amount.", "quench_ps": 13.8, "barriers_ev": {"electrons": 3.498, "holes": 1.794}, "r2scan_gap_at_one_k_point_ev": 2.28, "largest_force_left_ev_angstrom": 0.1, "structure_from_learned_potential": {"lattice_angstrom": [[9.567, 5.524, 0.0], [-9.567, 5.524, 0.0], [0.0, 0.0, 49.213]], "sites_fractional": [["Ga", 0.0024, 0.5023, 0.5711], ["Ga", 0.1764, 0.83, 0.5677], ["Ga", 0.0049, 0.0038, 0.5717], ["Ga", 0.1775, 0.3375, 0.573], ["Ga", 0.3379, 0.6842, 0.5703], ["Ga", 0.3376, 0.1679, 0.5685], ["Ga", 0.5054, 0.5078, 0.5673], ["Ga", 0.6683, 0.8322, 0.568], ["Ga", 0.5112, 0.0097, 0.5677], ["Ga", 0.6689, 0.338, 0.5726], ["Ga", 0.837, 0.6678, 0.5705], ["Ga", 0.839, 0.177, 0.571], ["N", 0.1664, 0.664, 0.5553], ["N", 0.337, 0.0012, 0.5568], ["N", 0.1699, 0.1692, 0.5574], ["N", 0.3366, 0.5118, 0.5586], ["N", 0.506, 0.8407, 0.5556], ["N", 0.504, 0.3365, 0.5563], ["N", 0.6743, 0.6696, 0.5552], ["N", 0.8366, 0.0051, 0.5587], ["N", 0.6746, 0.178, 0.5566], ["N", 0.8346, 0.4998, 0.5577], ["N", 0.0077, 0.8357, 0.5589], ["N", 0.0118, 0.339, 0.5585], ["Ga", 0.1662, 0.6654, 0.5165], ["Ga", 0.3337, 0.0003, 0.5168], ["Ga", 0.1667, 0.1674, 0.5178], ["Ga", 0.3325, 0.5013, 0.518], ["Ga", 0.5002, 0.8335, 0.5166], ["Ga", 0.5017, 0.3336, 0.5172], ["Ga", 0.6678, 0.6667, 0.5164], ["Ga", 0.834, 0.0014, 0.518], ["Ga", 0.6686, 0.1695, 0.5173], ["Ga", 0.8329, 0.4991, 0.5181], ["Ga", 0.0004, 0.8334, 0.5179], ["Ga", 0.0025, 0.3347, 0.5183], ["N", 0.0, 0.5, 0.5043], ["N", 0.1667, 0.8333, 0.5043], ["N", 0.0, 0.0, 0.5043], ["N", 0.1667, 0.3333, 0.5043], ["N", 0.3333, 0.6667, 0.5043], ["N", 0.3333, 0.1667, 0.5043], ["N", 0.5, 0.5, 0.5043], ["N", 0.6667, 0.8333, 0.5043], ["N", 0.5, 0.0, 0.5043], ["N", 0.6667, 0.3333, 0.5043], ["N", 0.8333, 0.6667, 0.5043], ["N", 0.8333, 0.1667, 0.5043], ["Ga", 0.0, 0.5, 0.4646], ["Ga", 0.1667, 0.8333, 0.4646], ["Ga", 0.0, 0.0, 0.4646], ["Ga", 0.1667, 0.3333, 0.4646], ["Ga", 0.3333, 0.6667, 0.4646], ["Ga", 0.3333, 0.1667, 0.4646], ["Ga", 0.5, 0.5, 0.4646], ["Ga", 0.6667, 0.8333, 0.4646], ["Ga", 0.5, 0.0, 0.4646], ["Ga", 0.6667, 0.3333, 0.4646], ["Ga", 0.8333, 0.6667, 0.4646], ["Ga", 0.8333, 0.1667, 0.4646], ["N", 0.1667, 0.6667, 0.4516], ["N", 0.3333, 1.0, 0.4516], ["N", 0.1667, 0.1667, 0.4516], ["N", 0.3333, 0.5, 0.4516], ["N", 0.5, 0.8333, 0.4516], ["N", 0.5, 0.3333, 0.4516], ["N", 0.6667, 0.6667, 0.4516], ["N", 0.8333, 1.0, 0.4516], ["N", 0.6667, 0.1667, 0.4516], ["N", 0.8333, 0.5, 0.4516], ["N", 0.0, 0.8333, 0.4516], ["N", 1.0, 0.3333, 0.4516], ["Ga", 0.1667, 0.6667, 0.4118], ["Ga", 0.3333, 1.0, 0.4118], ["Ga", 0.1667, 0.1667, 0.4118], ["Ga", 0.3333, 0.5, 0.4118], ["Ga", 0.5, 0.8333, 0.4118], ["Ga", 0.5, 0.3333, 0.4118], ["Ga", 0.6667, 0.6667, 0.4118], ["Ga", 0.8333, 1.0, 0.4118], ["Ga", 0.6667, 0.1667, 0.4118], ["Ga", 0.8333, 0.5, 0.4118], ["Ga", 0.0, 0.8333, 0.4118], ["Ga", 1.0, 0.3333, 0.4118], ["N", 0.0, 0.5, 0.3988], ["N", 0.1667, 0.8333, 0.3988], ["N", 0.0, 0.0, 0.3988], ["N", 0.1667, 0.3333, 0.3988], ["N", 0.3333, 0.6667, 0.3988], ["N", 0.3333, 0.1667, 0.3988], ["N", 0.5, 0.5, 0.3988], ["N", 0.6667, 0.8333, 0.3988], ["N", 0.5, 0.0, 0.3988], ["N", 0.6667, 0.3333, 0.3988], ["N", 0.8333, 0.6667, 0.3988], ["N", 0.8333, 0.1667, 0.3988], ["Ga", 0.0, 0.5, 0.359], ["Ga", 0.1667, 0.8333, 0.359], ["Ga", 0.0, 0.0, 0.359], ["Ga", 0.1667, 0.3333, 0.359], ["Ga", 0.3333, 0.6667, 0.359], ["Ga", 0.3333, 0.1667, 0.359], ["Ga", 0.5, 0.5, 0.359], ["Ga", 0.6667, 0.8333, 0.359], ["Ga", 0.5, 0.0, 0.359], ["Ga", 0.6667, 0.3333, 0.359], ["Ga", 0.8333, 0.6667, 0.359], ["Ga", 0.8333, 0.1667, 0.359], ["N", 0.1667, 0.6667, 0.346], ["N", 0.3333, 1.0, 0.346], ["N", 0.1667, 0.1667, 0.346], ["N", 0.3333, 0.5, 0.346], ["N", 0.5, 0.8333, 0.346], ["N", 0.5, 0.3333, 0.346], ["N", 0.6667, 0.6667, 0.346], ["N", 0.8333, 1.0, 0.346], ["N", 0.6667, 0.1667, 0.346], ["N", 0.8333, 0.5, 0.346], ["N", 0.0, 0.8333, 0.346], ["N", 1.0, 0.3333, 0.346], ["H", 0.3333, 1.0, 0.3253], ["H", 0.1667, 0.1667, 0.3253], ["H", 0.3333, 0.5, 0.3253], ["H", 0.5, 0.8333, 0.3253], ["H", 0.6667, 0.6667, 0.3253], ["H", 0.6667, 0.1667, 0.3253], ["H", 0.8333, 0.5, 0.3253], ["H", 0.0, 0.8333, 0.3253], ["H", 1.0, 0.3333, 0.3253], ["Ga", 0.9954, 0.4987, 0.0024], ["Ga", 0.1683, 0.8531, 0.9972], ["Ga", 0.0144, 0.9997, 0.9942], ["Ga", 0.165, 0.3337, 0.0076], ["Ga", 0.3306, 0.6683, 0.001], ["Ga", 0.318, 0.1468, 0.9999], ["Ga", 0.4942, 0.4988, 0.9978], ["Ga", 0.67, 0.8359, 0.002], ["Ga", 0.4936, 0.9884, 0.0002], ["Ga", 0.6632, 0.3249, 0.9986], ["Ga", 0.8359, 0.6628, 0.9994], ["Ga", 0.83, 0.1569, 0.0039], ["N", 0.1632, 0.6698, 0.0115], ["N", 0.3385, 0.9972, 0.0156], ["N", 0.1642, 0.1699, 0.0139], ["N", 0.3308, 0.5022, 0.0135], ["N", 0.4969, 0.8261, 0.0142], ["N", 0.4927, 0.3267, 0.0091], ["N", 0.6652, 0.6616, 0.0111], ["N", 0.8404, 0.9982, 0.0145], ["N", 0.6611, 0.1583, 0.0128], ["N", 0.8257, 0.4918, 0.0136], ["N", 0.9946, 0.8294, 0.0127], ["N", 0.9967, 0.3326, 0.0136], ["Ga", 0.1669, 0.6692, 0.0521], ["Ga", 0.3335, 0.9989, 0.0536], ["Ga", 0.1652, 0.1637, 0.0533], ["Ga", 0.3351, 0.5023, 0.0537], ["Ga", 0.5, 0.8334, 0.0533], ["Ga", 0.4986, 0.3318, 0.0512], ["Ga", 0.6674, 0.6662, 0.0519], ["Ga", 0.8356, 0.9992, 0.053], ["Ga", 0.6644, 0.1651, 0.0527], ["Ga", 0.8316, 0.4994, 0.0529], ["Ga", 0.9999, 0.8339, 0.0518], ["Ga", 0.9985, 0.3334, 0.0542], ["N", 0.0, 0.5, 0.0658], ["N", 0.1667, 0.8333, 0.0658], ["N", 0.0, 0.0, 0.0658], ["N", 0.1667, 0.3333, 0.0658], ["N", 0.3333, 0.6667, 0.0658], ["N", 0.3333, 0.1667, 0.0658], ["N", 0.5, 0.5, 0.0658], ["N", 0.6667, 0.8333, 0.0658], ["N", 0.5, 0.0, 0.0658], ["N", 0.6667, 0.3333, 0.0658], ["N", 0.8333, 0.6667, 0.0658], ["N", 0.8333, 0.1667, 0.0658], ["Ga", 0.0, 0.5, 0.1055], ["Ga", 0.1667, 0.8333, 0.1055], ["Ga", 0.0, 0.0, 0.1055], ["Ga", 0.1667, 0.3333, 0.1055], ["Ga", 0.3333, 0.6667, 0.1055], ["Ga", 0.3333, 0.1667, 0.1055], ["Ga", 0.5, 0.5, 0.1055], ["Ga", 0.6667, 0.8333, 0.1055], ["Ga", 0.5, 0.0, 0.1055], ["Ga", 0.6667, 0.3333, 0.1055], ["Ga", 0.8333, 0.6667, 0.1055], ["Ga", 0.8333, 0.1667, 0.1055], ["N", 0.1667, 0.6667, 0.1186], ["N", 0.3333, 1.0, 0.1186], ["N", 0.1667, 0.1667, 0.1186], ["N", 0.3333, 0.5, 0.1186], ["N", 0.5, 0.8333, 0.1186], ["N", 0.5, 0.3333, 0.1186], ["N", 0.6667, 0.6667, 0.1186], ["N", 0.8333, 1.0, 0.1186], ["N", 0.6667, 0.1667, 0.1186], ["N", 0.8333, 0.5, 0.1186], ["N", 0.0, 0.8333, 0.1186], ["N", 1.0, 0.3333, 0.1186], ["Ga", 0.1667, 0.6667, 0.1583], ["Ga", 0.3333, 1.0, 0.1583], ["Ga", 0.1667, 0.1667, 0.1583], ["Ga", 0.3333, 0.5, 0.1583], ["Ga", 0.5, 0.8333, 0.1583], ["Ga", 0.5, 0.3333, 0.1583], ["Ga", 0.6667, 0.6667, 0.1583], ["Ga", 0.8333, 1.0, 0.1583], ["Ga", 0.6667, 0.1667, 0.1583], ["Ga", 0.8333, 0.5, 0.1583], ["Ga", 0.0, 0.8333, 0.1583], ["Ga", 1.0, 0.3333, 0.1583], ["N", 0.0, 0.5, 0.1713], ["N", 0.1667, 0.8333, 0.1713], ["N", 0.0, 0.0, 0.1713], ["N", 0.1667, 0.3333, 0.1713], ["N", 0.3333, 0.6667, 0.1713], ["N", 0.3333, 0.1667, 0.1713], ["N", 0.5, 0.5, 0.1713], ["N", 0.6667, 0.8333, 0.1713], ["N", 0.5, 0.0, 0.1713], ["N", 0.6667, 0.3333, 0.1713], ["N", 0.8333, 0.6667, 0.1713], ["N", 0.8333, 0.1667, 0.1713], ["Ga", 0.0, 0.5, 0.2111], ["Ga", 0.1667, 0.8333, 0.2111], ["Ga", 0.0, 0.0, 0.2111], ["Ga", 0.1667, 0.3333, 0.2111], ["Ga", 0.3333, 0.6667, 0.2111], ["Ga", 0.3333, 0.1667, 0.2111], ["Ga", 0.5, 0.5, 0.2111], ["Ga", 0.6667, 0.8333, 0.2111], ["Ga", 0.5, 0.0, 0.2111], ["Ga", 0.6667, 0.3333, 0.2111], ["Ga", 0.8333, 0.6667, 0.2111], ["Ga", 0.8333, 0.1667, 0.2111], ["N", 0.1667, 0.6667, 0.2241], ["N", 0.3333, 1.0, 0.2241], ["N", 0.1667, 0.1667, 0.2241], ["N", 0.3333, 0.5, 0.2241], ["N", 0.5, 0.8333, 0.2241], ["N", 0.5, 0.3333, 0.2241], ["N", 0.6667, 0.6667, 0.2241], ["N", 0.8333, 1.0, 0.2241], ["N", 0.6667, 0.1667, 0.2241], ["N", 0.8333, 0.5, 0.2241], ["N", 0.0, 0.8333, 0.2241], ["N", 1.0, 0.3333, 0.2241], ["H", 0.3333, 1.0, 0.2448], ["H", 0.1667, 0.1667, 0.2448], ["H", 0.3333, 0.5, 0.2448], ["H", 0.5, 0.8333, 0.2448], ["H", 0.6667, 0.6667, 0.2448], ["H", 0.6667, 0.1667, 0.2448], ["H", 0.8333, 0.5, 0.2448], ["H", 0.0, 0.8333, 0.2448], ["H", 1.0, 0.3333, 0.2448], ["Hf", 0.9355, 0.5417, 0.8768], ["Hf", 0.6278, 0.9363, 0.8062], ["O", 0.0511, 0.7725, 0.6521], ["O", 0.7825, 0.523, 0.6604], ["O", 0.2363, 0.966, 0.8791], ["O", 0.223, 0.3262, 0.6096], ["O", 0.6153, 0.5877, 0.8317], ["O", 0.5244, 0.1454, 0.7734], ["O", 0.8485, 0.2828, 0.9199], ["O", 0.6541, 0.9456, 0.8614], ["Si", 0.0406, 0.1422, 0.8598], ["Si", 0.3949, 0.5857, 0.9413], ["O", 0.0303, 0.9921, 0.8609], ["Si", 0.3147, 0.8124, 0.9477], ["O", 0.1012, 0.651, 0.8011], ["O", 0.353, 0.9412, 0.7386], ["Si", 0.8024, 0.0052, 0.9519], ["O", 0.8405, 0.1734, 0.9646], ["O", 0.8048, 0.6511, 0.607], ["O", 0.1258, 0.8699, 0.8282], ["O", 0.4897, 0.474, 0.6044], ["Hf", 0.6851, 0.2591, 0.796], ["O", 0.1937, 0.2751, 0.8624], ["O", 0.9684, 0.1554, 0.8321], ["O", 0.8214, 0.8568, 0.738], ["O", 0.8255, 0.6185, 0.7335], ["O", 0.5446, 0.9255, 0.7713], ["Si", 0.234, 0.5939, 0.6882], ["O", 0.7224, 0.7232, 0.8872], ["O", 0.9408, 0.0055, 0.9608], ["O", 0.4163, 0.9439, 0.9655], ["Si", 0.3632, 0.3253, 0.6178], ["O", 0.3617, 0.1848, 0.606], ["O", 0.802, 0.1593, 0.7956], ["O", 0.8621, 0.18, 0.6952], ["O", 0.7861, 0.909, 0.6405], ["O", 0.3107, 0.782, 0.6006], ["Hf", 0.617, 0.5395, 0.8703], ["O", 0.9608, 0.1639, 0.6424], ["O", 0.7905, 0.4126, 0.7695], ["O", 0.2645, 0.4753, 0.9233], ["O", 0.1485, 0.7502, 0.9575], ["Si", 0.0793, 0.5158, 0.8188], ["O", 0.6064, 0.76, 0.6017], ["O", 0.7593, 0.9856, 0.9206], ["O", 0.025, 0.8367, 0.7797], ["O", 0.6353, 0.857, 0.6907], ["Si", 0.9488, 0.3435, 0.6905], ["O", 0.5083, 0.7106, 0.9233], ["O", 0.1836, 0.6129, 0.6585], ["Si", 0.5579, 0.6924, 0.6854], ["O", 0.6639, 0.8994, 0.9684], ["O", 0.3155, 0.7976, 0.8626], ["O", 0.7668, 0.8795, 0.7991], ["Si", 0.3465, 0.9152, 0.8853], ["O", 0.7367, 0.4631, 0.8785], ["O", 0.4308, 0.6479, 0.8692], ["O", 0.8696, 0.4187, 0.7041], ["O", 0.601, 0.0935, 0.829], ["Si", 0.509, 0.025, 0.752], ["Hf", 0.9138, 0.9279, 0.7732], ["Hf", 0.647, 0.0442, 0.6909], ["O", 0.9695, 0.4662, 0.9625], ["O", 0.3901, 0.6076, 0.689], ["Hf", 0.6606, 0.5232, 0.6303], ["O", 0.2334, 0.7094, 0.7086], ["O", 0.5822, 0.237, 0.6775], ["O", 0.0069, 0.9993, 0.6082], ["Si", 0.3033, 0.8805, 0.7078], ["O", 0.3321, 0.6765, 0.9601], ["O", 0.8803, 0.6521, 0.9636], ["Si", 0.8042, 0.7363, 0.7176], ["O", 0.9539, 0.1486, 0.8863], ["O", 0.1146, 0.4345, 0.6975], ["O", 0.1847, 0.0115, 0.9765], ["O", 0.7723, 0.2214, 0.8709], ["O", 0.6708, 0.561, 0.7781], ["O", 0.9155, 0.7961, 0.6936], ["O", 0.4401, 0.9436, 0.6893], ["Si", 0.0312, 0.7506, 0.8056], ["Hf", 0.0025, 0.5815, 0.6438], ["O", 0.0165, 0.5565, 0.6062], ["O", 0.6277, 0.0914, 0.7287], ["Si", 0.0579, 0.8757, 0.6757], ["Hf", 0.6391, 0.8319, 0.8953], ["Si", 0.4184, 0.8966, 0.6225], ["O", 0.534, 0.0341, 0.6047], ["O", 0.4507, 0.3359, 0.6459], ["Si", 0.7193, 0.4906, 0.7542], ["O", 0.2206, 0.5574, 0.8377], ["O", 0.4514, 0.5169, 0.9628], ["Hf", 0.2758, 0.4509, 0.8832], ["O", 0.9528, 0.4784, 0.839], ["O", 0.189, 0.921, 0.6961], ["Si", 0.9887, 0.6221, 0.948], ["O", 0.6569, 0.3901, 0.8182], ["O", 0.9971, 0.7376, 0.8711], ["O", 0.0157, 0.133, 0.7802], ["O", 0.6041, 0.388, 0.7324], ["Si", 0.8325, 0.3086, 0.9509], ["O", 0.0494, 0.0037, 0.6612], ["O", 0.9282, 0.366, 0.6561], ["O", 0.0537, 0.3818, 0.8006], ["Si", 0.6267, 0.8029, 0.6327], ["Si", 0.3634, 0.7019, 0.8458], ["Si", 0.9673, 0.2115, 0.8015], ["Si", 0.8519, 0.218, 0.6372], ["Si", 0.7027, 0.5508, 0.8104], ["O", 0.6464, 0.6359, 0.7032], ["Si", 0.9067, 0.2635, 0.8906], ["O", 0.5905, 0.6635, 0.6526], ["O", 0.8473, 0.2433, 0.6054], ["O", 0.459, 0.7749, 0.8205], ["Si", 0.955, 0.0168, 0.6375], ["O", 0.5052, 0.8393, 0.6402], ["O", 0.0399, 0.4164, 0.8845], ["Hf", 0.5201, 0.1798, 0.6381], ["O", 0.3646, 0.9811, 0.6408], ["O", 0.6924, 0.13, 0.6492], ["O", 0.3291, 0.842, 0.9154], ["O", 0.6527, 0.3468, 0.6115], ["Hf", 0.6948, 0.4117, 0.6964], ["O", 0.6975, 0.3092, 0.9621], ["O", 0.4384, 0.4293, 0.8884], ["O", 0.5054, 0.0444, 0.8823], ["Si", 0.6331, 0.0818, 0.8608], ["O", 0.8694, 0.6567, 0.8158], ["O", 0.9796, 0.592, 0.917], ["Si", 0.0966, 0.8913, 0.8597]]}, "structure_after_r2scan": {"lattice_angstrom": [[9.567, 5.524, 0.0], [-9.567, 5.524, 0.0], [0.0, 0.0, 49.213]], "sites_fractional": [["Ga", 0.0013, 0.5015, 0.5712], ["Ga", 0.1759, 0.8292, 0.5682], ["Ga", 0.0037, 0.0021, 0.5718], ["Ga", 0.1762, 0.336, 0.5729], ["Ga", 0.3368, 0.6825, 0.5703], ["Ga", 0.3366, 0.1669, 0.5685], ["Ga", 0.5045, 0.5066, 0.5674], ["Ga", 0.6666, 0.8308, 0.5682], ["Ga", 0.51, 0.0083, 0.5678], ["Ga", 0.6681, 0.3368, 0.5726], ["Ga", 0.8359, 0.6666, 0.5706], ["Ga", 0.8381, 0.1755, 0.5711], ["N", 0.1656, 0.6632, 0.5554], ["N", 0.3364, 0.0003, 0.5568], ["N", 0.1689, 0.1679, 0.5574], ["N", 0.3357, 0.5102, 0.5585], ["N", 0.5046, 0.8396, 0.5556], ["N", 0.5033, 0.3355, 0.5563], ["N", 0.6729, 0.6686, 0.5553], ["N", 0.8355, 0.0037, 0.5588], ["N", 0.6739, 0.1767, 0.5567], ["N", 0.8337, 0.4989, 0.5577], ["N", 0.007, 0.8345, 0.5589], ["N", 0.0105, 0.338, 0.5586], ["Ga", 0.166, 0.6653, 0.5166], ["Ga", 0.3336, 0.0002, 0.5169], ["Ga", 0.1666, 0.1673, 0.5178], ["Ga", 0.3324, 0.5012, 0.5181], ["Ga", 0.5001, 0.8336, 0.5167], ["Ga", 0.5017, 0.3336, 0.5172], ["Ga", 0.6678, 0.6667, 0.5166], ["Ga", 0.8338, 0.0013, 0.5182], ["Ga", 0.6685, 0.1695, 0.5174], ["Ga", 0.8327, 0.4991, 0.5181], ["Ga", 0.0004, 0.8333, 0.5181], ["Ga", 0.0024, 0.3346, 0.5185], ["N", 0.0, 0.5, 0.5043], ["N", 0.1667, 0.8333, 0.5043], ["N", 0.0, 0.0, 0.5043], ["N", 0.1667, 0.3333, 0.5043], ["N", 0.3333, 0.6667, 0.5043], ["N", 0.3333, 0.1667, 0.5043], ["N", 0.5, 0.5, 0.5043], ["N", 0.6667, 0.8333, 0.5043], ["N", 0.5, 0.0, 0.5043], ["N", 0.6667, 0.3333, 0.5043], ["N", 0.8333, 0.6667, 0.5043], ["N", 0.8333, 0.1667, 0.5043], ["Ga", 0.0, 0.5, 0.4646], ["Ga", 0.1667, 0.8333, 0.4646], ["Ga", 0.0, 0.0, 0.4646], ["Ga", 0.1667, 0.3333, 0.4646], ["Ga", 0.3333, 0.6667, 0.4646], ["Ga", 0.3333, 0.1667, 0.4646], ["Ga", 0.5, 0.5, 0.4646], ["Ga", 0.6667, 0.8333, 0.4646], ["Ga", 0.5, 0.0, 0.4646], ["Ga", 0.6667, 0.3333, 0.4646], ["Ga", 0.8333, 0.6667, 0.4646], ["Ga", 0.8333, 0.1667, 0.4646], ["N", 0.1667, 0.6667, 0.4516], ["N", 0.3333, 1.0, 0.4516], ["N", 0.1667, 0.1667, 0.4516], ["N", 0.3333, 0.5, 0.4516], ["N", 0.5, 0.8333, 0.4516], ["N", 0.5, 0.3333, 0.4516], ["N", 0.6667, 0.6667, 0.4516], ["N", 0.8333, 1.0, 0.4516], ["N", 0.6667, 0.1667, 0.4516], ["N", 0.8333, 0.5, 0.4516], ["N", 0.0, 0.8333, 0.4516], ["N", 1.0, 0.3333, 0.4516], ["Ga", 0.1667, 0.6667, 0.4118], ["Ga", 0.3333, 1.0, 0.4118], ["Ga", 0.1667, 0.1667, 0.4118], ["Ga", 0.3333, 0.5, 0.4118], ["Ga", 0.5, 0.8333, 0.4118], ["Ga", 0.5, 0.3333, 0.4118], ["Ga", 0.6667, 0.6667, 0.4118], ["Ga", 0.8333, 1.0, 0.4118], ["Ga", 0.6667, 0.1667, 0.4118], ["Ga", 0.8333, 0.5, 0.4118], ["Ga", 0.0, 0.8333, 0.4118], ["Ga", 1.0, 0.3333, 0.4118], ["N", 0.0, 0.5, 0.3988], ["N", 0.1667, 0.8333, 0.3988], ["N", 0.0, 0.0, 0.3988], ["N", 0.1667, 0.3333, 0.3988], ["N", 0.3333, 0.6667, 0.3988], ["N", 0.3333, 0.1667, 0.3988], ["N", 0.5, 0.5, 0.3988], ["N", 0.6667, 0.8333, 0.3988], ["N", 0.5, 0.0, 0.3988], ["N", 0.6667, 0.3333, 0.3988], ["N", 0.8333, 0.6667, 0.3988], ["N", 0.8333, 0.1667, 0.3988], ["Ga", 0.0, 0.5, 0.359], ["Ga", 0.1667, 0.8333, 0.359], ["Ga", 0.0, 0.0, 0.359], ["Ga", 0.1667, 0.3333, 0.359], ["Ga", 0.3333, 0.6667, 0.359], ["Ga", 0.3333, 0.1667, 0.359], ["Ga", 0.5, 0.5, 0.359], ["Ga", 0.6667, 0.8333, 0.359], ["Ga", 0.5, 0.0, 0.359], ["Ga", 0.6667, 0.3333, 0.359], ["Ga", 0.8333, 0.6667, 0.359], ["Ga", 0.8333, 0.1667, 0.359], ["N", 0.1667, 0.6667, 0.346], ["N", 0.3333, 1.0, 0.346], ["N", 0.1667, 0.1667, 0.346], ["N", 0.3333, 0.5, 0.346], ["N", 0.5, 0.8333, 0.346], ["N", 0.5, 0.3333, 0.346], ["N", 0.6667, 0.6667, 0.346], ["N", 0.8333, 1.0, 0.346], ["N", 0.6667, 0.1667, 0.346], ["N", 0.8333, 0.5, 0.346], ["N", 0.0, 0.8333, 0.346], ["N", 1.0, 0.3333, 0.346], ["H", 0.3333, 1.0, 0.3253], ["H", 0.1667, 0.1667, 0.3253], ["H", 0.3333, 0.5, 0.3253], ["H", 0.5, 0.8333, 0.3253], ["H", 0.6667, 0.6667, 0.3253], ["H", 0.6667, 0.1667, 0.3253], ["H", 0.8333, 0.5, 0.3253], ["H", 0.0, 0.8333, 0.3253], ["H", 1.0, 0.3333, 0.3253], ["Ga", 0.9954, 0.499, 0.0021], ["Ga", 0.1681, 0.8537, 0.9968], ["Ga", 0.0144, 0.9995, 0.9936], ["Ga", 0.1644, 0.3335, 0.0074], ["Ga", 0.3301, 0.6682, 0.0007], ["Ga", 0.3177, 0.1472, 0.9995], ["Ga", 0.4941, 0.4996, 0.9974], ["Ga", 0.6697, 0.8365, 0.0016], ["Ga", 0.493, 0.9886, 1.0], ["Ga", 0.6636, 0.3253, 0.9984], ["Ga", 0.8354, 0.6627, 0.9992], ["Ga", 0.8295, 0.1567, 0.0033], ["N", 0.1631, 0.6695, 0.0116], ["N", 0.338, 0.9975, 0.0155], ["N", 0.1636, 0.1694, 0.0137], ["N", 0.3307, 0.5024, 0.0133], ["N", 0.4965, 0.8263, 0.0141], ["N", 0.4928, 0.3274, 0.0089], ["N", 0.6652, 0.6622, 0.0109], ["N", 0.84, 0.9987, 0.0143], ["N", 0.661, 0.1583, 0.0127], ["N", 0.826, 0.4921, 0.0135], ["N", 0.9947, 0.8297, 0.0125], ["N", 0.9958, 0.3325, 0.0135], ["Ga", 0.1669, 0.6692, 0.0519], ["Ga", 0.3335, 0.9988, 0.0534], ["Ga", 0.165, 0.1636, 0.0532], ["Ga", 0.3351, 0.5024, 0.0535], ["Ga", 0.4998, 0.8335, 0.0531], ["Ga", 0.4985, 0.3317, 0.051], ["Ga", 0.6675, 0.6664, 0.0517], ["Ga", 0.8355, 0.9993, 0.0528], ["Ga", 0.6643, 0.1649, 0.0525], ["Ga", 0.8316, 0.4995, 0.0528], ["Ga", 0.9999, 0.8339, 0.0516], ["Ga", 0.9982, 0.3333, 0.054], ["N", 0.0, 0.5, 0.0658], ["N", 0.1667, 0.8333, 0.0658], ["N", 0.0, 0.0, 0.0658], ["N", 0.1667, 0.3333, 0.0658], ["N", 0.3333, 0.6667, 0.0658], ["N", 0.3333, 0.1667, 0.0658], ["N", 0.5, 0.5, 0.0658], ["N", 0.6667, 0.8333, 0.0658], ["N", 0.5, 0.0, 0.0658], ["N", 0.6667, 0.3333, 0.0658], ["N", 0.8333, 0.6667, 0.0658], ["N", 0.8333, 0.1667, 0.0658], ["Ga", 0.0, 0.5, 0.1055], ["Ga", 0.1667, 0.8333, 0.1055], ["Ga", 0.0, 0.0, 0.1055], ["Ga", 0.1667, 0.3333, 0.1055], ["Ga", 0.3333, 0.6667, 0.1055], ["Ga", 0.3333, 0.1667, 0.1055], ["Ga", 0.5, 0.5, 0.1055], ["Ga", 0.6667, 0.8333, 0.1055], ["Ga", 0.5, 0.0, 0.1055], ["Ga", 0.6667, 0.3333, 0.1055], ["Ga", 0.8333, 0.6667, 0.1055], ["Ga", 0.8333, 0.1667, 0.1055], ["N", 0.1667, 0.6667, 0.1186], ["N", 0.3333, 1.0, 0.1186], ["N", 0.1667, 0.1667, 0.1186], ["N", 0.3333, 0.5, 0.1186], ["N", 0.5, 0.8333, 0.1186], ["N", 0.5, 0.3333, 0.1186], ["N", 0.6667, 0.6667, 0.1186], ["N", 0.8333, 1.0, 0.1186], ["N", 0.6667, 0.1667, 0.1186], ["N", 0.8333, 0.5, 0.1186], ["N", 0.0, 0.8333, 0.1186], ["N", 1.0, 0.3333, 0.1186], ["Ga", 0.1667, 0.6667, 0.1583], ["Ga", 0.3333, 1.0, 0.1583], ["Ga", 0.1667, 0.1667, 0.1583], ["Ga", 0.3333, 0.5, 0.1583], ["Ga", 0.5, 0.8333, 0.1583], ["Ga", 0.5, 0.3333, 0.1583], ["Ga", 0.6667, 0.6667, 0.1583], ["Ga", 0.8333, 1.0, 0.1583], ["Ga", 0.6667, 0.1667, 0.1583], ["Ga", 0.8333, 0.5, 0.1583], ["Ga", 0.0, 0.8333, 0.1583], ["Ga", 1.0, 0.3333, 0.1583], ["N", 0.0, 0.5, 0.1713], ["N", 0.1667, 0.8333, 0.1713], ["N", 0.0, 0.0, 0.1713], ["N", 0.1667, 0.3333, 0.1713], ["N", 0.3333, 0.6667, 0.1713], ["N", 0.3333, 0.1667, 0.1713], ["N", 0.5, 0.5, 0.1713], ["N", 0.6667, 0.8333, 0.1713], ["N", 0.5, 0.0, 0.1713], ["N", 0.6667, 0.3333, 0.1713], ["N", 0.8333, 0.6667, 0.1713], ["N", 0.8333, 0.1667, 0.1713], ["Ga", 0.0, 0.5, 0.2111], ["Ga", 0.1667, 0.8333, 0.2111], ["Ga", 0.0, 0.0, 0.2111], ["Ga", 0.1667, 0.3333, 0.2111], ["Ga", 0.3333, 0.6667, 0.2111], ["Ga", 0.3333, 0.1667, 0.2111], ["Ga", 0.5, 0.5, 0.2111], ["Ga", 0.6667, 0.8333, 0.2111], ["Ga", 0.5, 0.0, 0.2111], ["Ga", 0.6667, 0.3333, 0.2111], ["Ga", 0.8333, 0.6667, 0.2111], ["Ga", 0.8333, 0.1667, 0.2111], ["N", 0.1667, 0.6667, 0.2241], ["N", 0.3333, 1.0, 0.2241], ["N", 0.1667, 0.1667, 0.2241], ["N", 0.3333, 0.5, 0.2241], ["N", 0.5, 0.8333, 0.2241], ["N", 0.5, 0.3333, 0.2241], ["N", 0.6667, 0.6667, 0.2241], ["N", 0.8333, 1.0, 0.2241], ["N", 0.6667, 0.1667, 0.2241], ["N", 0.8333, 0.5, 0.2241], ["N", 0.0, 0.8333, 0.2241], ["N", 1.0, 0.3333, 0.2241], ["H", 0.3333, 1.0, 0.2448], ["H", 0.1667, 0.1667, 0.2448], ["H", 0.3333, 0.5, 0.2448], ["H", 0.5, 0.8333, 0.2448], ["H", 0.6667, 0.6667, 0.2448], ["H", 0.6667, 0.1667, 0.2448], ["H", 0.8333, 0.5, 0.2448], ["H", 0.0, 0.8333, 0.2448], ["H", 1.0, 0.3333, 0.2448], ["Hf", 0.937, 0.5456, 0.8766], ["Hf", 0.629, 0.9394, 0.8065], ["O", 0.0472, 0.7641, 0.6526], ["O", 0.7792, 0.5153, 0.6602], ["O", 0.2342, 0.9687, 0.8789], ["O", 0.2219, 0.3249, 0.6094], ["O", 0.6161, 0.5948, 0.8312], ["O", 0.5177, 0.1469, 0.7732], ["O", 0.848, 0.2846, 0.9194], ["O", 0.6551, 0.9485, 0.8607], ["Si", 0.0398, 0.1462, 0.8589], ["Si", 0.3949, 0.5873, 0.941], ["O", 0.0299, 0.9964, 0.8599], ["Si", 0.3132, 0.8122, 0.9475], ["O", 0.0989, 0.6552, 0.8001], ["O", 0.3476, 0.9357, 0.7391], ["Si", 0.8014, 0.0044, 0.9511], ["O", 0.8405, 0.173, 0.964], ["O", 0.7991, 0.648, 0.6069], ["O", 0.124, 0.8708, 0.828], ["O", 0.4887, 0.4717, 0.6044], ["Hf", 0.6753, 0.2579, 0.7967], ["O", 0.1926, 0.28, 0.8614], ["O", 0.9668, 0.1595, 0.8314], ["O", 0.8169, 0.8529, 0.7374], ["O", 0.8213, 0.6138, 0.7335], ["O", 0.5435, 0.9294, 0.7719], ["Si", 0.2291, 0.5864, 0.689], ["O", 0.7193, 0.7228, 0.8866], ["O", 0.9391, 0.0036, 0.9604], ["O", 0.4158, 0.9432, 0.9653], ["Si", 0.3617, 0.3237, 0.6179], ["O", 0.36, 0.1833, 0.6059], ["O", 0.797, 0.1632, 0.7961], ["O", 0.8555, 0.1724, 0.6955], ["O", 0.7833, 0.9016, 0.6403], ["O", 0.308, 0.7803, 0.6006], ["Hf", 0.6181, 0.5392, 0.8694], ["O", 0.9574, 0.1568, 0.6429], ["O", 0.7844, 0.4094, 0.7701], ["O", 0.265, 0.476, 0.923], ["O", 0.1477, 0.7506, 0.9579], ["Si", 0.0774, 0.5209, 0.818], ["O", 0.6015, 0.7586, 0.6017], ["O", 0.7583, 0.9853, 0.9199], ["O", 0.0254, 0.845, 0.7794], ["O", 0.6298, 0.8522, 0.6904], ["Si", 0.9438, 0.3358, 0.6911], ["O", 0.5069, 0.713, 0.923], ["O", 0.1799, 0.6054, 0.6591], ["Si", 0.5528, 0.6874, 0.6856], ["O", 0.6637, 0.8993, 0.9679], ["O", 0.3102, 0.7982, 0.8624], ["O", 0.7673, 0.883, 0.798], ["Si", 0.3427, 0.9159, 0.8852], ["O", 0.7384, 0.4649, 0.8785], ["O", 0.4282, 0.6522, 0.8692], ["O", 0.8652, 0.413, 0.7041], ["O", 0.5954, 0.095, 0.8292], ["Si", 0.5036, 0.0248, 0.7525], ["Hf", 0.914, 0.9346, 0.772], ["Hf", 0.6389, 0.0387, 0.6911], ["O", 0.9693, 0.4664, 0.9622], ["O", 0.3852, 0.6007, 0.6895], ["Hf", 0.659, 0.5205, 0.6306], ["O", 0.2279, 0.7015, 0.7093], ["O", 0.5799, 0.2301, 0.6775], ["O", 0.005, 0.9963, 0.6082], ["Si", 0.297, 0.8724, 0.7085], ["O", 0.3303, 0.6758, 0.9599], ["O", 0.879, 0.6512, 0.9635], ["Si", 0.7994, 0.7309, 0.7175], ["O", 0.9535, 0.1516, 0.8857], ["O", 0.1097, 0.4266, 0.698], ["O", 0.1849, 0.0122, 0.976], ["O", 0.7704, 0.2227, 0.8707], ["O", 0.6629, 0.5565, 0.7777], ["O", 0.9082, 0.7881, 0.6931], ["O", 0.4325, 0.9355, 0.6896], ["Si", 0.0296, 0.755, 0.805], ["Hf", 0.9988, 0.5733, 0.6443], ["O", 0.0124, 0.5523, 0.6065], ["O", 0.6203, 0.0891, 0.7286], ["Si", 0.0529, 0.8678, 0.676], ["Hf", 0.6364, 0.8309, 0.8944], ["Si", 0.4155, 0.8935, 0.6227], ["O", 0.5306, 0.0314, 0.6048], ["O", 0.4492, 0.334, 0.6459], ["Si", 0.7142, 0.4866, 0.7542], ["O", 0.2193, 0.5615, 0.8365], ["O", 0.4537, 0.5198, 0.9624], ["Hf", 0.2773, 0.4531, 0.8828], ["O", 0.9526, 0.4848, 0.8386], ["O", 0.1815, 0.9118, 0.697], ["Si", 0.9885, 0.6228, 0.9479], ["O", 0.653, 0.3935, 0.8188], ["O", 0.9938, 0.7406, 0.8709], ["O", 0.0104, 0.1393, 0.7789], ["O", 0.6006, 0.3832, 0.7323], ["Si", 0.8324, 0.3086, 0.9505], ["O", 0.0472, 0.9963, 0.6611], ["O", 0.9247, 0.3587, 0.6566], ["O", 0.0496, 0.3861, 0.7999], ["Si", 0.6226, 0.7985, 0.633], ["Si", 0.3603, 0.7045, 0.8455], ["Si", 0.9635, 0.2162, 0.801], ["Si", 0.8489, 0.2113, 0.6376], ["Si", 0.7002, 0.5536, 0.8099], ["O", 0.6412, 0.6305, 0.7033], ["Si", 0.906, 0.2662, 0.8899], ["O", 0.5845, 0.6586, 0.6526], ["O", 0.8454, 0.2372, 0.6058], ["O", 0.4588, 0.7793, 0.8206], ["Si", 0.952, 0.0102, 0.6376], ["O", 0.5024, 0.8368, 0.6404], ["O", 0.0387, 0.4193, 0.8841], ["Hf", 0.5181, 0.1762, 0.6379], ["O", 0.3624, 0.9786, 0.641], ["O", 0.6887, 0.1234, 0.6492], ["O", 0.3244, 0.8419, 0.9154], ["O", 0.6511, 0.3437, 0.6113], ["Hf", 0.6904, 0.4056, 0.6964], ["O", 0.698, 0.3094, 0.962], ["O", 0.4389, 0.431, 0.8873], ["O", 0.5033, 0.0427, 0.8825], ["Si", 0.6309, 0.0826, 0.8608], ["O", 0.8671, 0.6594, 0.8144], ["O", 0.9825, 0.5958, 0.9169], ["Si", 0.0945, 0.894, 0.8593]]}, "definitions": "The barrier for holes is the channel's valence edge less the insulator's, and that for electrons is the insulator's conduction edge less the channel's. By our own rule, the glass's valence edge passes over one filled level for every 20 anions, which in oxides usually puts it 0.2 to 0.7 eV under the highest, and with nitrogen can put it further. Its conduction edge passes over up to as many empty levels that are spread over fewer than ten atoms.", "notes_on_the_results": {"known_limit": "Against 12 measured cases on GaN and SiC, ten of this method's conduction edges were within about 0.8 eV, as often high as low. MgO's was about 3 eV too low, and that of an oxide of Al and Ti 1.5 eV too high. So a change in the barrier for electrons between insulators was no better than predicting none. "}, "run_times": ["r²SCAN and HSE06 on the channel's crystal (4 atoms): 11 s on 16 vCPUs (Intel Xeon).", "melt, quench and vibrations of the glass with PET-MAD, 6 runs (111 atoms): 2,100 to 2,562 s each on 4 vCPUs (AMD EPYC).", "r²SCAN relaxation of the glass in the DFT code, 6 runs (111 atoms): 136 to 384 s each on 16 vCPUs (AMD EPYC, Intel Xeon).", "levels of the glass in the DFT code, once with HSE06 and twice with dielectric-dependent PBE0, 6 runs (111 atoms): 381 to 595 s each on 16 vCPUs (AMD EPYC, Intel Xeon).", "melt and quench of the insulator on the channel with PET-MAD, 10 runs (297 atoms): 703 to 1,660 s each on 16 vCPUs (AMD EPYC, Intel Xeon).", "r²SCAN relaxation of the stack in the DFT code, 10 runs (387 atoms): 395 to 1,138 s each on 16 vCPUs (AMD EPYC, Intel Xeon)."]}